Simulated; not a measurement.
{"formula": "La2Pd3PtSb4", "space_group": "P-4m2", "property": "band gap", "method": {"name": "HSE06, without phonons or spin–orbit coupling, but for the values that name the coupling", "program": "dft", "known_error": "In our tests HSE06 closed several narrow gaps, of up to 0.3 eV, and an optical one of 0.75 eV. A zero can also be false where the real crystal has a lower symmetry."}, "values": {"band_gap_eV": 0.0, "band_gap_with_spin_orbit_eV": 0.0}, "structure": {"cell": {"a": 4.698, "c": 10.412}, "sites": [["La", "2g", 0, 0.5, 0.2398], ["Pd", "1a", 0, 0, 0], ["Pd", "2g", 0, 0.5, 0.6237], ["Pt", "1b", 0.5, 0.5, 0], ["Sb", "1c", 0.5, 0.5, 0.5], ["Sb", "1d", 0, 0, 0.5], ["Sb", "2g", 0, 0.5, 0.8734]], "relaxed_in": "r²SCAN", "starting_structure": "a calculated one from the Alexandria database"}, "ground_state": {"method": "r²SCAN", "program": "dft", "energy_above_hull_meV_per_atom": 23, "band_gap_eV": 0.0, "band_gap_with_spin_orbit_eV": 0.0, "magnetic_order": "none"}, "notes_on_the_results": {"notes": ["When HSE06 is made self-consistent with spin–orbit coupling, there is still no gap."]}, "run_times": {"this_property": ["HSE06 single point with band energies (10 atoms, 64 k-points, bands at 5 k-points): 45 s on 16 vCPUs (AMD EPYC).", "r²SCAN+SOC single point with band energies (10 atoms, 128 k-points, with a search for the band edges over many further k-points): 55 s on 16 vCPUs (AMD EPYC).", "HSE06+SOC single point with band energies (10 atoms, 64 k-points, bands at 3 k-points): 5.3 min on 32 vCPUs (AMD EPYC).", "Together these used 3.3 vCPU-hours."]}}